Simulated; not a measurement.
{"material": "amorphous SiO₂/largely crystalline HfO₂ with an oxide layer of 75% Ga and 25% Sn", "family": "dipole layers between amorphous silica and largely crystalline hafnia", "design": {"dopant": "Ga", "codopant": "Sn", "share": 25}, "added_cations_1e14_per_cm2": {"Ga": 5.44, "Sn": 1.81}, "method": "Learned potentials made this structure. NEP89 quenched the two films, and PET-MAD relaxed them, and then, with every mass set to 25 u, melted the middle of the stack at 5000 K, held it at 3200 K for 4.5 ps, cooled it to 1400 K in 9 ps and then to 100 K, and relaxed it. r²SCAN at 500 eV (PAW, Γ point, dipole correction) then relaxed it for up to 12 steps, towards 0.12 eV/Å. Atoms tagged 0 stayed where the potentials put them, and those tagged 2 moved as one body. The undoped stacks' and crystalline oxides' values were calculated beforehand in the DFT code, with the same PAW files. A threshold shift is the vacuum step of a blank, which is the same stack with a layer of HfO₂, less this stack's.", "check_against_measurements": "This method missed its check: for six elements, differences between mean shifts were 0.32 V off, where 0.25 was allowed and predicting no change gives 0.44. That supports a large change's direction, and not its size. The other quantities are unchecked. No measured shift was compared for Ga. No measured shift was compared for Sn.", "limits": "There is no silicon channel, gate metal or fixed charge, and the layer was put at the interface by hand. The potentials have no explicit long-range electrostatics. PET-MAD's energies favour large dipoles more than r²SCAN's do, so it probably exaggerates differences between layers. The slab's free faces can set its gap. The melt's height is fixed by an assumed volume for each oxide, which the added thickness mostly repeats.", "note": "This is one small glass. Its step scatters from glass to glass by 0.6 to 1.2 V, depending on the layer, so only the mean of many is a prediction. A state's shares are as the DFT code divides it among the atoms, and another division would give other shares.", "zero_of_the_shifts": "The blank only adds HfO₂ to HfO₂, which should shift nothing, yet its vacuum step lies 0.26 ± 0.05 V from that of the stack with no layer, for an unknown cause. So the zero of these shifts is unsure by about that much, and those from the blank were mostly more negative than the measured ones.", "threshold_shift_of_all_cells_V": {"mean": 0.078, "standard_error": 0.067, "cells": 119, "mean_from_the_stack_with_no_layer": 0.344}, "r2SCAN": {"vacuum_step_hafnia_less_silica_eV": -1.166, "slab_gap_eV": 3.426, "highest_filled_state_shares": {"O": 0.94, "Si": 0.0, "Hf": 0.05, "Ga": 0.01, "Sn": 0.0}, "lowest_empty_state_shares": {"O": 0.58, "Si": 0.04, "Hf": 0.06, "Ga": 0.1, "Sn": 0.23}, "threshold_shift_V": -0.536, "largest_force_left_eV_per_angstrom": 0.054, "dopants": {"Ga": {"effective_coordination_number": 4.1, "oxygen_bond_angstrom": 1.871, "share_of_its_oxygens_on_Si": 0.48, "share_of_its_oxygens_on_Hf": 0.61}, "Sn": {"effective_coordination_number": 4.4, "oxygen_bond_angstrom": 1.98, "share_of_its_oxygens_on_Si": 0.56, "share_of_its_oxygens_on_Hf": 0.22}}, "Si_O_Si_bridges": 38, "oxygens_on_one_Si": 21, "O_O_bonds": 0}, "structure_from_the_learned_potentials": {"cell_angstrom": [10.5, 10.5, 29.0], "elements": "O O O O O Si Si Si Si O Si Si O O O O O O O O Si Si O O Si Si O O O O Si O O Si Si O O Si O O Si Si Si Si O Si O O O O O O Si Si O O O Si O O O O O Si O O O O O Si O O Hf O Hf Hf Hf Hf O O O O O O O O O O O Hf O O O O O O O O O O O O O O Hf Hf Hf O O O O O Hf Hf Hf O O O O O Hf Hf Hf Hf Hf Hf O Hf O Hf Hf O O O O O Hf Hf O O Hf O O O Ga O O Sn O O Ga O O O Ga O O O O Ga Ga O Ga O Sn", "tags": "011010011110010011100101011000111100001111111011100001110000000000111001221111211121211221222121121212211212212121211212122122221122111121222112111111111111111111111", "positions_angstrom": [[1.5, 6.109, 8.727], [0.301, 1.633, 11.967], [7.827, 7.817, 11.155], [9.453, 1.032, 5.4], [1.891, 9.1, 15.163], [4.208, 8.184, 6.405], [9.647, 2.476, 6.195], [8.016, 3.494, 16.253], [2.994, 7.884, 15.047], [5.24, 7.877, 11.62], [7.306, 3.865, 9.577], [3.072, 6.487, 8.594], [7.533, 4.379, 8.097], [8.673, 3.528, 10.514], [8.498, 3.562, 5.782], [2.8, 2.696, 7.719], [2.185, 1.56, 10.001], [0.826, 3.791, 10.695], [5.585, 1.499, 13.84], [9.347, 2.106, 7.758], [7.524, 4.675, 6.51], [9.944, 4.614, 10.763], [7.769, 8.031, 7.839], [2.674, 2.74, 12.343], [6.704, 9.218, 7.869], [0.089, 6.786, 9.039], [4.683, 5.381, 12.203], [3.265, 4.152, 5.635], [8.193, 6.123, 6.126], [9.105, 8.671, 5.599], [1.537, 2.403, 11.265], [9.605, 3.413, 16.477], [9.113, 0.519, 9.896], [5.113, 1.981, 9.909], [9.963, 10.041, 5.912], [0.976, 9.902, 5.392], [5.645, 8.907, 6.684], [2.952, 1.328, 8.584], [5.186, 1.398, 11.4], [4.677, 3.245, 17.028], [4.735, 4.986, 10.605], [4.775, 6.913, 12.809], [6.358, 0.987, 12.483], [5.393, 3.145, 18.634], [9.651, 5.54, 9.476], [2.338, 2.895, 6.163], [6.627, 9.934, 12.112], [3.78, 6.192, 10.044], [6.348, 4.964, 10.286], [3.351, 7.867, 7.758], [0.69, 3.065, 6.031], [9.98, 10.101, 7.534], [4.397, 5.188, 6.273], [6.498, 8.711, 11.015], [6.155, 9.094, 9.459], [5.954, 6.797, 14.029], [5.934, 4.643, 6.07], [2.359, 10.478, 6.007], [3.961, 5.355, 7.842], [3.424, 9.337, 5.585], [2.252, 0.192, 7.639], [2.692, 1.472, 5.413], [4.458, 0.77, 8.848], [8.807, 7.499, 6.732], [10.143, 7.243, 7.595], [4.354, 6.725, 5.658], [0.151, 7.856, 10.231], [6.604, 2.403, 9.451], [4.321, 3.447, 10.118], [9.003, 0.622, 8.315], [7.481, 0.161, 7.886], [10.312, 8.61, 13.275], [3.91, 4.874, 23.179], [5.06, 3.123, 23.604], [7.805, 8.528, 19.402], [1.851, 0.891, 16.108], [3.217, 4.603, 16.17], [0.539, 6.786, 17.827], [10.31, 3.133, 23.608], [5.057, 4.783, 18.941], [4.04, 6.941, 19.045], [9.207, 10.223, 20.034], [2.618, 3.131, 23.555], [7.47, 1.961, 15.963], [5.38, 4.875, 21.79], [3.389, 1.338, 14.915], [6.709, 7.812, 17.599], [5.379, 8.376, 21.787], [10.306, 10.132, 23.603], [5.115, 1.349, 16.221], [7.864, 10.13, 23.553], [7.906, 8.38, 21.596], [5.381, 1.378, 21.785], [9.187, 2.767, 19.195], [2.615, 10.128, 23.55], [1.387, 10.135, 19.992], [4.338, 8.466, 15.753], [2.659, 1.383, 21.595], [4.301, 4.056, 14.494], [2.657, 8.382, 21.591], [1.961, 4.999, 17.85], [5.057, 10.127, 23.6], [5.055, 6.625, 23.602], [4.001, 2.819, 19.519], [2.867, 8.469, 19.536], [1.245, 10.133, 22.077], [2.797, 1.178, 19.402], [7.908, 4.879, 21.598], [10.306, 6.629, 23.604], [3.925, 10.103, 19.647], [7.863, 6.633, 23.553], [8.399, 10.44, 17.872], [6.498, 3.127, 22.078], [7.763, 1.208, 19.446], [1.248, 3.133, 22.079], [0.989, 1.276, 18.064], [9.917, 5.198, 18.605], [7.91, 1.382, 21.597], [6.634, 10.059, 19.986], [7.867, 3.13, 23.555], [3.04, 4.942, 19.595], [3.908, 8.376, 23.176], [9.158, 8.38, 23.181], [8.188, 4.606, 19.418], [6.494, 6.626, 22.079], [9.161, 4.879, 23.182], [2.614, 6.632, 23.546], [3.913, 1.376, 23.179], [1.648, 6.594, 19.945], [0.418, 3.363, 18.012], [6.496, 10.128, 22.078], [0.129, 8.382, 21.791], [1.538, 3.291, 19.847], [6.672, 3.14, 19.943], [3.424, 7.462, 13.495], [6.05, 1.655, 18.186], [9.162, 1.382, 23.182], [10.426, 9.951, 18.492], [0.131, 1.385, 21.791], [2.659, 4.877, 21.593], [1.243, 6.631, 22.075], [5.03, 5.794, 16.455], [10.306, 7.228, 16.134], [0.129, 4.881, 21.789], [8.174, 0.182, 16.059], [7.481, 4.408, 15.024], [7.326, 4.185, 17.632], [6.313, 8.326, 15.667], [1.554, 8.587, 17.984], [8.176, 9.016, 15.144], [5.613, 6.409, 18.19], [2.495, 6.446, 15.698], [9.79, 5.548, 12.068], [3.412, 0.759, 17.349], [3.953, 2.444, 13.534], [6.227, 10.261, 16.142], [10.336, 10.407, 16.088], [1.808, 2.985, 16.291], [9.628, 8.007, 18.717], [10.396, 8.722, 15.09], [9.139, 1.604, 11.302], [7.761, 1.742, 12.423], [5.854, 5.104, 14.943], [7.08, 6.542, 19.775], [9.61, 7.536, 11.882]]}, "structure_after_r2SCAN": {"cell_angstrom": [10.5, 10.5, 29.0], "elements": "O O O O O Si Si Si Si O Si Si O O O O O O O O Si Si O O Si Si O O O O Si O O Si Si O O Si O O Si Si Si Si O Si O O O O O O Si Si O O O Si O O O O O Si O O O O O Si O O Hf O Hf Hf Hf Hf O O O O O O O O O O O Hf O O O O O O O O O O O O O O Hf Hf Hf O O O O O Hf Hf Hf O O O O O Hf Hf Hf Hf Hf Hf O Hf O Hf Hf O O O O O Hf Hf O O Hf O O O Ga O O Sn O O Ga O O O Ga O O O O Ga Ga O Ga O Sn", "tags": "011010011110010011100101011000111100001111111011100001110000000000111001221111211121211221222121121212211212212121211212122122221122111121222112111111111111111111111", "positions_angstrom": [[1.5, 6.109, 8.727], [0.197, 1.548, 11.943], [7.801, 7.659, 10.979], [9.453, 1.032, 5.4], [1.714, 8.479, 15.148], [4.208, 8.184, 6.405], [9.647, 2.476, 6.195], [7.798, 2.81, 16.101], [2.849, 7.298, 15.021], [5.298, 7.635, 11.7], [7.284, 3.831, 9.562], [3.072, 6.487, 8.594], [7.533, 4.379, 8.097], [8.628, 3.489, 10.515], [8.498, 3.562, 5.782], [2.8, 2.696, 7.719], [2.093, 1.471, 9.946], [0.791, 3.694, 10.666], [5.43, 1.045, 13.802], [9.347, 2.106, 7.758], [7.524, 4.675, 6.51], [9.929, 4.541, 10.735], [7.769, 8.031, 7.839], [2.598, 2.531, 12.279], [6.704, 9.218, 7.869], [0.081, 6.758, 9.031], [4.579, 5.112, 12.148], [3.265, 4.152, 5.635], [8.193, 6.123, 6.126], [9.105, 8.671, 5.599], [1.439, 2.274, 11.218], [9.387, 2.729, 16.323], [9.085, 0.502, 9.89], [5.124, 1.927, 9.894], [9.963, 10.041, 5.912], [0.976, 9.902, 5.392], [5.645, 8.907, 6.684], [2.952, 1.328, 8.584], [5.162, 1.319, 11.38], [4.431, 2.521, 16.864], [4.674, 4.872, 10.542], [4.725, 6.606, 12.795], [6.297, 0.78, 12.45], [5.115, 2.367, 18.479], [9.674, 5.48, 9.448], [2.338, 2.895, 6.163], [6.615, 9.77, 12.0], [3.767, 6.145, 10.041], [6.291, 4.905, 10.25], [3.351, 7.867, 7.758], [0.69, 3.065, 6.031], [9.98, 10.101, 7.534], [4.397, 5.188, 6.273], [6.45, 8.524, 10.957], [6.079, 8.991, 9.426], [5.823, 6.292, 14.043], [5.934, 4.643, 6.07], [2.359, 10.478, 6.007], [3.961, 5.355, 7.842], [3.424, 9.337, 5.585], [2.252, 0.192, 7.639], [2.692, 1.472, 5.413], [4.458, 0.77, 8.848], [8.807, 7.499, 6.732], [10.143, 7.243, 7.595], [4.354, 6.725, 5.658], [0.125, 7.818, 10.23], [6.613, 2.355, 9.448], [4.282, 3.349, 10.034], [9.003, 0.622, 8.315], [7.481, 0.161, 7.886], [10.131, 8.442, 13.281], [3.611, 4.048, 23.032], [4.761, 2.297, 23.457], [7.554, 7.748, 19.3], [1.651, 0.156, 15.94], [2.999, 3.943, 16.017], [0.247, 6.01, 17.703], [10.011, 2.307, 23.461], [4.769, 3.989, 18.819], [3.773, 6.137, 18.979], [8.921, 9.397, 19.882], [2.319, 2.305, 23.407], [7.293, 1.277, 15.797], [5.081, 4.048, 21.643], [3.158, 0.689, 14.698], [6.455, 7.088, 17.559], [5.08, 7.55, 21.64], [10.007, 9.306, 23.456], [4.877, 0.662, 16.042], [7.566, 9.304, 23.406], [7.608, 7.554, 21.449], [5.082, 0.552, 21.638], [8.925, 1.966, 19.042], [2.316, 9.302, 23.403], [1.102, 9.341, 19.845], [4.14, 7.78, 15.872], [2.36, 0.557, 21.448], [4.137, 3.505, 14.362], [2.358, 7.556, 21.444], [1.717, 4.282, 17.685], [4.758, 9.301, 23.453], [4.756, 5.799, 23.455], [3.717, 2.007, 19.341], [2.579, 7.662, 19.397], [0.946, 9.307, 21.93], [2.527, 0.367, 19.239], [7.609, 4.053, 21.451], [10.007, 5.803, 23.457], [3.64, 9.291, 19.459], [7.564, 5.807, 23.406], [8.144, 9.744, 17.725], [6.2, 2.301, 21.931], [7.476, 0.424, 19.292], [0.95, 2.307, 21.932], [0.778, 0.507, 17.912], [9.655, 4.413, 18.477], [7.611, 0.556, 21.45], [6.357, 9.268, 19.836], [7.568, 2.304, 23.408], [2.758, 4.141, 19.456], [3.609, 7.55, 23.029], [8.859, 7.554, 23.034], [7.948, 3.784, 19.285], [6.196, 5.8, 21.932], [8.862, 4.053, 23.035], [2.315, 5.806, 23.399], [3.614, 0.55, 23.032], [1.34, 5.794, 19.799], [0.192, 2.596, 17.84], [6.197, 9.302, 21.931], [-0.17, 7.556, 21.644], [1.259, 2.517, 19.69], [6.385, 2.332, 19.792], [3.367, 7.16, 13.444], [5.791, 0.895, 18.0], [8.863, 0.556, 23.035], [10.161, 9.193, 18.333], [-0.168, 0.559, 21.644], [2.36, 4.051, 21.446], [0.944, 5.804, 21.928], [4.829, 5.097, 16.39], [10.155, 6.454, 15.943], [-0.17, 4.055, 21.642], [7.982, -0.493, 15.911], [7.273, 3.778, 14.908], [7.091, 3.436, 17.496], [6.12, 7.653, 15.67], [1.28, 7.792, 17.85], [8.024, 8.25, 15.155], [5.374, 5.638, 18.141], [2.371, 5.78, 15.459], [9.765, 5.459, 12.044], [3.197, 0.025, 17.159], [3.774, 1.907, 13.43], [6.04, 9.61, 15.837], [10.097, 9.71, 16.026], [1.589, 2.272, 16.161], [9.333, 7.251, 18.497], [10.142, 8.04, 15.059], [9.028, 1.56, 11.317], [7.658, 1.61, 12.448], [5.663, 4.513, 14.848], [6.793, 5.724, 19.647], [9.532, 7.421, 11.816]]}, "run_times": ["melt and quench of 2 cells with the learned potential PET-MAD, 64 runs (165 atoms): 4,170 to 7,216 s each on 4 vCPUs (AMD EPYC).", "r²SCAN relaxation, 128 runs (165 atoms): 129 to 1,462 s each on 16 vCPUs (AMD EPYC, Intel Xeon).", "HSE06 single point, 4 runs (165 atoms): 573 to 1,313 s each on 16 vCPUs (AMD EPYC, Intel Xeon)."]}